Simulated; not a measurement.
{"formula": "Zn3SeS2", "space_group": "Cc", "property": "point defect", "of": {"defect": "N on Se's site"}, "method": {"name": "r²SCAN supercell at one k-point, searched from several starting structures in PBEsol, corrected for its size, and set against HSE06's band edges", "program": "VASP 6.6.1, with our DFT code for the band edges and the permittivity, and pydefect 0.10.1 for the correction", "known_error": "Twenty-four acceptors' levels were 0.26 eV from measured ones on average, and mostly too deep; formation energies were 0.5 eV off for Schottky and Frenkel pairs, nearly all in halides, and a like calculation of neutral oxygen vacancies was 0.8 eV off."}, "notes": ["Charges from +1 to −1 were calculated, in a supercell of 48 atoms whose images lie 10.3 Å apart. There, at one mean-value k-point, away from Γ, VASP relaxed ten defect structures with PBEsol, and then, with r²SCAN, the best at each charge that the defect held. A relaxation stops, often at its first step in the second functional, once it is predicted to gain under 4 meV more in the first or 8 meV in the second, and that gain is counted. One that runs out of steps may have up to 50 meV left. The size correction (after Kumagai and Oba) uses a static permittivity of 8.9.", "N₂ is taken as no richer than at 1000 K and 1 bar, and all else is at 0 K.", "The remaining notes are on the crystal's structure and ground state.", "The gap in r²SCAN is typically 20 to 30% too narrow, by our tests."], "caution": "Some of these results are doubtful; see the notes after them.", "structure": {"cell": {"a": 6.712, "b": 11.63, "c": 6.71, "beta": 109.46}, "sites": [["Zn", "4a", 0, 0.0828, 0], ["Zn", "4a", 0.0152, 0.2437, 0.5009], ["Zn", "4a", 0.0183, 0.4102, 0.0132], ["Se", "4a", 0.386, 0.0848, 0.1288], ["S", "4a", 0.3857, 0.2524, 0.6301], ["S", "4a", 0.3865, 0.417, 0.1297]], "relaxed_in": "r²SCAN", "starting_structure": "a calculated one from the Alexandria database"}, "values": {"host_band_gap_eV": 2.98, "stable_charges": [0, -1], "transition_levels": [{"charges": "0/-1", "above_valence_band_eV": 0.1, "below_conduction_band_eV": 2.89, "kind": "shallow acceptor"}], "formation_energy_with_fermi_level_at_valence_band_top_eV": {"+1": 3.59, "0": 3.04, "-1": 3.14}, "formation_energy_with_fermi_level_in_mid_gap_eV": 1.65, "growth_for_these_energies": {"favours_the_defect": "most", "chemical_potentials_from_elements_at_0_K_eV": {"N": -1.03, "Se": -1.7}, "in_equilibrium_with": ["the phases into which the crystal would decompose, in its place", "N₂ gas at 1000 K and 1 bar", "elemental Zn", "solid ZnSe from the Materials Project"]}}, "ground_state": {"method": "r²SCAN", "program": "our DFT code", "energy_above_hull_meV_per_atom": 6, "magnetic_order": "none"}, "notes_on_the_results": {"notes": ["Aligned by the mean electrostatic potential, HSE06's valence-band top lies 0.40 eV below r²SCAN's, and its conduction-band bottom 0.20 eV above r²SCAN's, whose gap is 2.38 eV with the supercell's settings. Unless it is said below, a deep level stays put while those edges move, so its depth changes by that edge's shift.", "The level (0/−1) is shallow: no deeper state of its hole was found by a search that began in PBEsol, and a hydrogen-like model with a calculated band mass of 0.56 free-electron masses binds it by roughly 0.096 eV. No positive state was found to be stable in the gap (though the crossing (+1/−1) lies only 0.22 eV inside the valence band).", "At a charge of −1, it has 4 Zn at 1.97 Å, where Se had 4 Zn at 2.44 Å.", "At a charge of +1 it or the atoms near it can rearrange, but the best such structure that was found misses being stable by 0.55 eV where it comes nearest: it has 4 Zn at 1.90 to 1.97 Å, where Se had 4 Zn at 2.44 Å, and 2 S atoms have moved 0.9 Å off their sites, and two S have formed a bond of 2.14 Å.", "These energies put the crystal 6 meV per atom above its competing phases of other formulas, which is within the functional's error, so it is taken as level with them, which narrows the chemical potentials' range or fixes them.", "Only the nearest neighbours are listed, so longer bonds may be left out. HSE06 often makes so wide a gap too narrow, by a few tenths of an eV or, in the widest, by over 2 eV, so levels may lie further from one edge or both than is given, and one just inside the true gap may be missed. The edges' error also passes into the formation energies of charged states, and of those with a shallow or localised carrier."]}, "run_times": {"this_property": ["Our DFT code, r²SCAN single point (12 atoms, 36 k-points): 7 s on 4 vCPUs (Intel Xeon 6975P-C).", "Our DFT code, HSE06 single point with band energies (12 atoms, 36 k-points, bands at 1 k-point): 80 s on 16 vCPUs (AMD EPYC).", "Our DFT code, r²SCAN single point with band energies (12 atoms, 100 k-points, bands at 4 k-points): 27 s on 4 vCPUs (AMD EPYC).", "Our DFT code, r²SCAN DFPT Γ-point phonons, permittivity and Born charges with their ground state (12 atoms, 4×4×4 k-mesh, further k-points of its own for the field's response): 79 s on 16 vCPUs (AMD EPYC).", "pydefect, finite-size charge corrections, 9 runs: 2 to 3 s each on 4 vCPUs (Intel Xeon), summing to 19 s.", "Its runs, timed or not, include those on the perfect crystal, and any on an element, but not those behind its hull of competing phases."]}}